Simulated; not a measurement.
{"formula": "LaI", "space_group": "P6_3/mmc", "property": "surface energy and work function", "of": {"face": "(1 0 -1 0)", "termination": "I, with 2 La at 1.14 Å beneath it as cut"}, "method": {"name": "r²SCAN+rVV10 on a slab", "program": "dft", "known_error": "In our r²SCAN tests, work functions were 0.2 eV too low on average and up to 0.7 (37 faces of 16 crystals), and five elements' mean surface energies within 21% of measurement; compounds' are untested."}, "notes": ["The surface stress is rough: in our test on one face of a metal, it went from 0.8 to 1.9 N/m with the mesh and the thickness.", "The cut breaks 10.4 La–I (3.33 Å) and 10.4 La–La (3.94 Å) bonds per nm², for the two new faces together.", "The slab is bare and stoichiometric. A learned potential (PET-OMat) chose its cut and starting positions, from which r²SCAN+rVV10 relaxed it. A reconstruction may have been missed, and no other thickness was tried.", "The values leave out spin–orbit coupling."], "structure": {"cell": {"a": 3.945, "c": 9.733}, "sites": [["La", "2a", 0, 0, 0], ["I", "2c", "1/3", "2/3", 0.25]], "relaxed_in": "r²SCAN+rVV10", "starting_structure": "a measured one from the Crystallography Open Database", "slab": {"atoms": 20, "thickness_A": 17.1, "surface_cell": {"a": 3.94, "b": 9.73, "gamma": 90.0}}}, "values": {"surface_energy_J_per_m2": 0.67, "work_function_eV": 2.64, "tensile_surface_stress_averaged_over_directions_N_per_m": 0.2, "outer_atoms_move_out_from_slab_middle_A": {"I": 0.12}}, "ground_state": {"method": "r²SCAN+rVV10", "program": "dft", "energy_above_hull_meV_per_atom": 0, "magnetic_order": "none"}, "run_times": {"this_property": ["The learned potential PET-OMat, first guess at the structure, which DFT may not use (4 atoms): 7 s on 4 vCPUs (Intel Xeon).", "The learned potential PET-OMat, screening and relaxations of candidate slabs, 3 runs (at most 112 atoms): from 18 s (1 face) to 67 s (13 faces) on 16 vCPUs, summing to 1.9 min.", "r²SCAN+rVV10 relaxation in a fixed cell, 4 runs (cell with vacuum): from 30 s (20 atoms, 40 k-points, 4 steps) to 2.2 min (40 atoms, 20 k-points, 5 steps) on 16 vCPUs (AMD EPYC), summing to 5.0 min.", "r²SCAN+rVV10 single point, 6 runs: from 18 s (8 atoms, 784 k-points) to 96 s (40 atoms, 42 k-points, cell with vacuum) on 16 vCPUs (AMD EPYC), summing to 5.2 min.", "r²SCAN+rVV10 single point, 2 runs (4 atoms): 83 s (1,596 k-points) and 2.3 min (1,764 k-points) on 4 vCPUs (AMD EPYC).", "Together these used 3.5 vCPU-hours.", "These runs were for 4 cuts of its faces together."]}}